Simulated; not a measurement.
{"formula": "Li2BaV2O7", "space_group": "R32", "property": "spin–orbit splittings at the band edges", "method": {"name": "r²SCAN with spin–orbit coupling", "program": "dft", "known_error": "In our tests on 11 semiconductors with no atom heavier than tellurium, r²SCAN's split-off energies were typically 5% under the measured ones (in Carrier and Wei, arXiv:cond-mat/0403409), while its gaps are usually too narrow, and its spin splittings have had only one test against measurement (Sakano et al., arXiv:1205.3005)."}, "notes": ["The bands, and so the gap, were made self-consistent with spin–orbit coupling, with no atom moved.", "Coordinates of k are in the reciprocal axes of the conventional cell.", "The remaining notes are on the crystal's structure and ground state.", "In a chromate or an alkali metal's vanadate, the gap in r²SCAN can be too wide, as four were by 15 to 23% in our tests."], "structure": {"cell": {"a": 5.535, "c": 23.909}, "sites": [["Li", "6c", 0, 0, 0.2526], ["Ba", "3a", 0, 0, 0], ["V", "6c", 0, 0, 0.4256], ["O", "3b", 0, 0, 0.5], ["O", "18f", 0.0276, 0.4046, 0.0682]], "relaxed_in": "r²SCAN", "starting_structure": "a calculated one from the Alexandria database"}, "values": {"r²SCAN_gap_without_the_coupling_eV": 3.91, "r²SCAN_gap_with_the_coupling_eV": 3.9, "valence_top_at": "near k = (0.11, 0, 0.28)", "conduction_bottom_at": "near k = (0, 0, 0.13)", "valence_spin_splitting_meV": 6, "conduction_spin_splitting_meV": 11, "conduction_spin_splitting_coefficient_α_eV_Å": 0.16}, "ground_state": {"method": "r²SCAN", "program": "dft", "energy_above_hull_meV_per_atom": 54, "magnetic_order": "none"}, "notes_on_the_results": {"notes": ["Without the coupling, neither edge is a threefold level that lies clear of the other bands, so no split-off energy is given.", "Spins at the valence edge: the band's two branches lie 6.3 meV apart. The edge lies 0.163 Å⁻¹ from Γ, where time reversal makes them meet, and 13 meV higher than the band there. That is more than the splitting, so the edge has been moved by something else, and no linear coefficient describes it.", "Spins at the conduction edge: the band's two branches lie 11 meV apart. The edge lies 0.033 Å⁻¹ from Γ, where time reversal makes them meet, and 2.8 meV lower than the band there. Near Γ they part by 2αk, with a linear coefficient α of 0.16 eV Å along [0 0 1] and next to nothing across it. The spins keep mostly to one axis, along [0 0 1]. Their component along it makes up 100% of their squared length, with each direction of k weighted by its splitting squared. Rashba's pattern makes up 0% of the spins' squared length, with the same weights."]}, "run_times": {"this_property": ["r²SCAN+SOC single point with band energies (12 atoms, 49 k-points, with a search for the band edges over many further k-points): 28 s on 16 vCPUs (Intel Xeon)."]}}